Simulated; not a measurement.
{"formula": "In7AlP8", "space_group": "F-43m", "property": "surface energy and band edges", "of": {"face": "(3 1 1)", "terminations": ["half a plane of P, with P at 0.14 Å beneath it as cut", "half a plane of P, with In3Al at 1.28 Å beneath it as cut"]}, "method": {"name": "r²SCAN+rVV10 on a slab", "program": "dft"}, "notes": ["The cut leaves half of one plane on each side, and a face that ends in a whole plane can have very different values.", "The cut breaks 9.8 In–P (2.52 to 2.56 Å) and 0.9 Al–P (2.41 Å) bonds per nm², for the two new faces together.", "The slab's two sides differ, so its energy and stress are their means, and any pair of numbers is in the order of the terminations.", "The slab is bare and stoichiometric. A learned potential (PET-OMat) chose its cut.", "The remaining notes are on the crystal's structure and ground state.", "The gap in r²SCAN+rVV10 is typically 20 to 30% too narrow, by our tests."], "caution": "Some of these results are doubtful; see the notes after them.", "values": {"mean_surface_energy_J_per_m2": null, "ionisation_energy_eV": null, "electron_affinity_eV": null}, "structure": {"cell": {"a": 11.663}, "sites": [["In", "4a", 0, 0, 0], ["In", "24g", 0.0006, 0.25, 0.25], ["Al", "4b", 0.5, 0.5, 0.5], ["P", "16e", 0.3806, 0.3806, 0.3806], ["P", "16e", 0.875, 0.875, 0.875]], "relaxed_in": "r²SCAN+rVV10", "starting_structure": "an ordered model of a disordered alloy, made by putting other elements into a structure from the Materials Project or the Crystallography Open Database and relaxing it with the learned potential PET-OMat", "slab": {"atoms": 160, "thickness_A": 17.6, "surface_cell": {"a": 14.28, "b": 16.49, "gamma": 73.2}}}, "ground_state": {"method": "r²SCAN+rVV10", "program": "dft", "energy_above_hull_meV_per_atom": 9, "magnetic_order": "none"}, "notes_on_the_results": {"notes": ["As cut, the slab has an electric field inside, from a polar cut or from charge that passes between its sides, and it wasn't relaxed. Another termination of this face needn't have one. Such a field tilts a slab's levels, and makes its energy depend on its thickness. So its figures are unreliable, and none is given as a value."], "on_the_method": {"known_error": "None applies, since it gives no value."}}, "run_times": {"this_property": ["The learned potential PET-OMat, first guess at the structure, which DFT may not use (16 atoms): 8 s on 4 vCPUs (Intel Xeon).", "The learned potential PET-OMat, screening and relaxations of candidate slabs, 4 runs (at most 128 atoms): from 1.9 min (1 face) to 6.1 min (7 faces) on 16 vCPUs, summing to 13 min.", "r²SCAN+rVV10 single point, 21 runs: from 13 s (48 atoms, 9 k-points, cell with vacuum) to 12 min (160 atoms, 16 k-points, cell with vacuum) on 16 vCPUs (AMD EPYC), summing to 49 min.", "r²SCAN+rVV10 single point, 6 runs: from 13 s (16 atoms, 36 k-points) to 31 s (32 atoms, 24 k-points) on 4 vCPUs (AMD EPYC), summing to 2.2 min.", "r²SCAN+rVV10 relaxation in a fixed cell, 4 runs (4 k-points, cell with vacuum): from 14 s (32 atoms, 5 steps) to 47 s (80 atoms, 4 steps) on 16 vCPUs (AMD EPYC), summing to 1.8 min.", "r²SCAN+rVV10 single point with band energies, 2 runs (cell with vacuum): 27 s (48 atoms, 9 k-points, bands at 11 k-points) and 1.8 min (80 atoms, 6 k-points, bands at 14 k-points) on 16 vCPUs (AMD EPYC).", "r²SCAN+rVV10 single point with band energies, 2 runs (16 atoms, bands at 1 k-point): 7 s (16 k-points) and 8 s (4×4×4 k-mesh) on 4 vCPUs (AMD EPYC).", "HSE06 single point (16 atoms, 4×4×4 k-mesh): 32 s on 16 vCPUs (AMD EPYC).", "HSE06 single point, 2 runs (4 k-points, cell with vacuum): 6.0 min (32 atoms) and 19 min (48 atoms) on 16 vCPUs (AMD EPYC).", "Together these used 24 vCPU-hours.", "These runs were for 7 cuts of its faces together."]}}